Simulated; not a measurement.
{"material": "amorphous Hf₈₀Y₁₁Mg₉ oxide", "family": "amorphous high-κ oxides", "design": {"base": "Hf", "second": "Y", "second_percent": 11, "third": "Mg", "third_percent": 9, "fourth": null, "fourth_percent": 0, "nitrogen": 0}, "nominal_atomic_percent": {"Hf": 28.02, "Mg": 3.15, "O": 64.97, "Y": 3.85}, "method": "One cell of this glass, which learned potentials quenched from the melt and DFT then relaxed. One cell's values scatter about the glass's. Springs kept the hot anions from pairing. So fast a quench leaves more disorder than a real glass has, and the composition may really crystallise or unmix. VASP then calculated the cells in r²SCAN+rVV10 at one k-point, without spin. A cell counts as relaxed if no force is over 0.15 eV/Å. A learned potential proposes how the ions follow a strain or a field, and directions in which it slides are pinned. That can leave one cell's modulus a fifth too high. The moduli are Voigt's averages, an upper bound. Neighbours are counted within 1.32 times the cation's usual distance to its three nearest anions, and their means are over the cations. The mean bond length averages each kind of bond's median. The formation energy is from the elements' crystals and molecules, whose runs had their own cutoff and k-meshes, with no correction. The electrons' responses are plain r²SCAN's. The spectrum is of independent electrons on a finer mesh, with the empty bands raised by HSE06's shift. Tauc's line is fitted where α is 30,000 to 200,000 per cm, and no gap is given where it ends well below the cells' lowest transitions. The index is at 633 nm, from ε∞ in a finite field, with that spectrum's dispersion.", "check_against_measurements": {"summary": "Against measurements on dense films and bulk glasses of oxides and oxynitrides, this method's mean error, and its root-mean-square error in a change, were: density 1% low and 5% (45 cases); Young's modulus 18% low and 21% (29 cases); index 1% high and 3% (34 cases); dielectric constant κ 3% low and 37% (76 cases); Tauc gap 13% low and 23% (31 cases, and 1 with no value). Over amorphous materials of all sorts, they were 1% high and 2% for 50 bond lengths, and 1% high and 13% for 53 coordination numbers. No formation energy or thermal conductivity was compared.", "properties": {"density": {"bar": "met", "least_change_taken_as_resolved": "12%"}, "Young's modulus": {"bar": "missed, with an error in a change of 21% (23% among films), against a bar of 11% and 64% for predicting no change", "least_change_taken_as_resolved": "26%"}, "refractive index": {"bar": "missed, with an error in a change of 4.1% among films, against a bar of 3.5% and 19% for predicting no change", "least_change_taken_as_resolved": "7%"}, "dielectric constant κ": {"bar": "missed, with an error in a change of 37% (45% among films), against a bar of 15% and 90% for predicting no change", "least_change_taken_as_resolved": "57%"}, "Tauc gap": {"bar": "missed, with an error in a change of 23%, against a bar of 9% and 39% for predicting no change", "least_change_taken_as_resolved": "26%"}, "mean bond length": {"bar": "missed, with an error in a change of 2.7% among films, against a bar of 2% and 22% for predicting no change", "least_change_taken_as_resolved": "4%"}, "mean coordination number": {"bar": "missed, with an error in a change of 13% (15% among films), against a bar of 10% and 69% for predicting no change", "least_change_taken_as_resolved": "17%"}}}, "atoms_in_the_cell": {"Hf": 28, "Mg": 3, "O": 65, "Y": 4}, "density_g_per_cm3": 8.506, "youngs_modulus_gpa": 117.101, "mean_coordination": 6.171, "mean_bond_length_angstrom": 2.117, "formation_energy_ev_per_atom": -3.693, "static_dielectric_constant": 16.918, "refractive_index": 2.041, "tauc_gap_ev": 5.417, "bulk_modulus_gpa": 111.15, "shear_modulus_gpa": 44.209, "electronic_dielectric_constant": 4.049, "hse06_gap_between_levels_at_gamma_ev": 5.128, "failures": [], "structure_from_the_learned_potential": {"cubic_cell_side_angstrom": 10.843, "positions_angstrom": {"Hf": [[7.388, 6.793, 1.211], [7.915, 4.138, 9.43], [8.068, 0.833, 10.18], [8.18, 4.773, 3.65], [4.245, 2.357, 7.304], [2.082, 3.484, 10.332], [7.955, 9.952, 2.757], [3.354, 7.886, 5.481], [6.083, 10.145, 7.993], [1.09, 5.098, 3.783], [4.932, 8.692, 0.475], [10.642, 6.262, 9.15], [10.077, 3.745, 1.125], [10.035, 1.938, 4.363], [4.114, 0.954, 10.391], [0.634, 0.367, 0.24], [1.782, 10.703, 5.915], [2.596, 9.935, 2.437], [5.204, 5.782, 10.023], [6.957, 2.166, 1.889], [7.754, 2.367, 6.693], [8.184, 8.205, 8.994], [10.541, 7.759, 1.304], [1.98, 5.307, 6.924], [5.235, 10.836, 4.717], [9.063, 5.583, 6.441], [5.024, 5.467, 3.194], [6.708, 7.656, 5.302]], "Mg": [[8.752, 10.217, 5.748], [10.313, 10.089, 7.959], [5.518, 4.986, 6.609]], "O": [[3.471, 9.535, 6.649], [9.301, 1.226, 6.186], [6.238, 3.879, 3.004], [3.642, 4.727, 10.626], [9.317, 0.236, 3.76], [8.361, 2.815, 0.195], [3.388, 8.198, 1.856], [5.956, 1.666, 0.27], [7.184, 5.555, 5.603], [7.067, 9.977, 9.812], [8.253, 9.845, 7.689], [8.745, 2.969, 2.687], [0.042, 6.163, 7.108], [9.708, 4.812, 10.212], [10.191, 8.269, 8.749], [8.896, 7.641, 0.082], [9.023, 5.511, 1.901], [9.879, 0.087, 9.836], [9.949, 5.656, 4.488], [8.196, 0.521, 1.33], [0.697, 9.41, 1.318], [6.653, 8.722, 1.674], [1.056, 1.367, 4.798], [6.894, 5.074, 0.155], [6.432, 0.482, 6.324], [3.624, 0.453, 3.532], [6.951, 6.479, 3.281], [6.415, 0.776, 3.259], [1.357, 10.559, 7.815], [9.281, 8.397, 2.801], [3.626, 1.16, 5.908], [7.622, 2.121, 8.699], [8.724, 3.477, 5.147], [2.039, 9.186, 4.365], [3.095, 4.812, 3.039], [3.706, 4.315, 7.102], [1.359, 4.851, 8.849], [3.023, 2.278, 9.005], [0.341, 2.367, 0.022], [4.792, 6.331, 5.066], [8.706, 7.61, 5.805], [8.511, 6.271, 8.428], [0.847, 6.852, 2.646], [1.109, 4.634, 0.982], [1.339, 0.728, 2.124], [4.578, 9.71, 9.461], [6.097, 4.828, 8.533], [6.204, 8.221, 7.194], [4.944, 8.847, 4.555], [8.799, 3.934, 7.586], [6.43, 7.481, 10.198], [1.77, 6.611, 5.094], [4.232, 10.456, 1.144], [5.126, 6.373, 1.419], [3.119, 2.264, 0.828], [2.271, 10.666, 10.268], [5.9, 3.073, 6.308], [0.328, 3.315, 3.046], [10.719, 9.681, 5.923], [7.287, 9.5, 4.607], [1.417, 4.078, 5.433], [5.18, 1.085, 8.556], [2.927, 7.095, 7.333], [0.911, 7.134, 10.59], [3.781, 7.356, 10.157]], "Y": [[10.686, 7.937, 4.672], [2.452, 2.268, 3.049], [2.595, 6.328, 0.983], [2.675, 8.932, 8.707]]}}, "structure_relaxed_by_dft": {"cubic_cell_side_angstrom": 10.807, "positions_angstrom": {"Hf": [[7.369, 6.774, 1.197], [7.895, 4.122, 9.391], [7.987, 0.805, 10.126], [8.154, 4.764, 3.643], [4.247, 2.363, 7.282], [2.066, 3.468, 10.302], [7.928, 9.93, 2.742], [3.365, 7.867, 5.483], [5.991, 10.087, 7.936], [1.085, 5.079, 3.781], [4.923, 8.667, 0.476], [10.596, 6.262, 9.127], [10.043, 3.733, 1.12], [10.015, 1.931, 4.352], [4.089, 0.955, 10.353], [0.585, 0.351, 0.266], [1.814, 10.681, 5.896], [2.572, 9.905, 2.42], [5.185, 5.755, 9.982], [6.953, 2.175, 1.864], [7.739, 2.356, 6.669], [8.118, 8.18, 8.923], [10.491, 7.703, 1.309], [1.971, 5.294, 6.91], [5.231, 10.795, 4.684], [9.042, 5.556, 6.427], [5.006, 5.446, 3.169], [6.693, 7.621, 5.261]], "Mg": [[8.73, 10.167, 5.727], [10.275, 10.079, 7.931], [5.509, 4.973, 6.576]], "O": [[3.558, 9.534, 6.656], [9.276, 1.206, 6.164], [6.214, 3.862, 2.977], [3.629, 4.705, 10.598], [9.308, 0.224, 3.738], [8.329, 2.799, 0.197], [3.378, 8.167, 1.858], [5.951, 1.629, 0.25], [7.176, 5.527, 5.57], [6.993, 9.905, 9.771], [8.18, 9.856, 7.662], [8.726, 2.957, 2.69], [0.047, 6.166, 7.08], [9.675, 4.802, 10.184], [10.124, 8.248, 8.679], [8.879, 7.586, 0.047], [9.006, 5.51, 1.898], [9.819, 0.076, 9.799], [9.917, 5.638, 4.47], [8.192, 0.517, 1.307], [0.66, 9.375, 1.358], [6.637, 8.696, 1.662], [1.063, 1.368, 4.795], [6.868, 5.044, 0.162], [6.383, 0.487, 6.295], [3.61, 0.438, 3.532], [6.919, 6.463, 3.275], [6.408, 0.783, 3.232], [1.369, 10.518, 7.792], [9.225, 8.349, 2.788], [3.602, 1.186, 5.882], [7.589, 2.125, 8.666], [8.701, 3.464, 5.135], [2.053, 9.158, 4.376], [3.089, 4.775, 3.031], [3.703, 4.318, 7.089], [1.351, 4.847, 8.831], [3.009, 2.271, 8.973], [0.339, 2.355, 0.028], [4.779, 6.306, 5.048], [8.677, 7.604, 5.788], [8.476, 6.227, 8.394], [0.854, 6.829, 2.647], [1.09, 4.642, 0.971], [1.328, 0.738, 2.132], [4.53, 9.697, 9.445], [6.085, 4.794, 8.493], [6.202, 8.141, 7.184], [4.941, 8.8, 4.523], [8.815, 3.899, 7.565], [6.41, 7.444, 10.16], [1.792, 6.58, 5.082], [4.205, 10.426, 1.148], [5.109, 6.359, 1.405], [3.118, 2.269, 0.84], [2.23, 10.623, 10.269], [5.891, 3.068, 6.261], [0.335, 3.306, 3.033], [10.691, 9.653, 5.91], [7.25, 9.483, 4.588], [1.393, 4.048, 5.435], [5.173, 1.088, 8.534], [2.915, 7.087, 7.326], [0.923, 7.16, 10.538], [3.774, 7.331, 10.12]], "Y": [[10.663, 7.915, 4.663], [2.464, 2.275, 3.056], [2.589, 6.31, 0.976], [2.64, 8.89, 8.709]]}}, "run_times": ["melt and quench on the learned potential PET-MAD-S 1.6 (with VASP's single points, to correct its pressure), 6 runs (100 atoms): 5,069 to 8,633 s each on 4 vCPUs (AMD EPYC).", "r²SCAN+rVV10 relaxation in VASP, 6 runs (100 atoms): 378 to 617 s each on 16 vCPUs (AMD EPYC, Intel Xeon).", "r²SCAN response to a field in VASP, 4 runs (100 atoms): 1,768 to 2,447 s each on 16 vCPUs (AMD EPYC, Intel Xeon).", "r²SCAN+rVV10 force constants in VASP, 4 runs (100 atoms): 611 to 1,098 s each on 16 vCPUs (AMD EPYC).", "r²SCAN+rVV10 elastic constants in VASP, 6 runs (100 atoms): 867 to 2,503 s each on 16 vCPUs (AMD EPYC, Intel Xeon).", "HSE06 levels in VASP, 4 runs (100 atoms): 309 to 402 s each on 16 vCPUs (AMD EPYC, Intel Xeon).", "r²SCAN optical spectrum in VASP, 4 runs (100 atoms): 569 to 1,016 s each on 16 vCPUs (AMD EPYC, Intel Xeon)."]}